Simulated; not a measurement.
{"formula": "Rb3PtH5", "space_group": "P4/mbm", "property": "effective masses", "method": {"name": "r²SCAN without spin–orbit coupling or phonons, as the bare bands' conductivity masses, averaged over each edge's carriers at 300 K", "program": "The DFT code and BoltzTraP2 26.3.1", "known_error": "In our tests against HSE06 with spin–orbit coupling, r²SCAN's mean masses were 8% off for the electrons of 12 semiconductors and 13% off for the holes of nine, which were mostly too light."}, "notes": ["A carrier's mass is the harmonic mean over directions.", "The distance to the next band is the least at one k-point, among the states within 0.1 eV of the edge.", "Spin–orbit coupling on its heavy atoms can change the masses markedly.", "Coordinates of k are in the reciprocal axes of the conventional cell.", "The remaining notes are on the crystal's structure and ground state.", "The gap in r²SCAN is typically 20 to 30% too narrow, by our tests."], "values": {"electron_mass_mₑ": 1.1, "electron_masses_by_direction_mₑ": {"in the ab plane": 1.4, "along c": 0.86}, "electron_density_of_states_mass_mₑ": 2.9, "effective_density_of_conduction_states_at_300_K_per_cm3": 1.2e+20, "conduction_bottom_at": "near k = (0.33, 0.33, 0)", "distance_to_the_next_conduction_band_eV": 0.0, "hole_mass_mₑ": 1.2, "hole_masses_by_direction_mₑ": {"in the ab plane": 1.2, "along c": 1.2}, "hole_density_of_states_mass_mₑ": 1.1, "effective_density_of_valence_states_at_300_K_per_cm3": 3e+19, "valence_top_at": "Z", "distance_to_the_next_valence_band_eV": 0.47}, "structure": {"cell": {"a": 7.726, "c": 5.96}, "sites": [["Rb", "2a", 0, 0, 0], ["Rb", "4h", 0.184, 0.684, 0.5], ["Pt", "2d", 0, 0.5, 0], ["H", "2b", 0, 0, 0.5], ["H", "8k", 0.3921, 0.8921, 0.1931]], "relaxed_in": "r²SCAN", "starting_structure": "a calculated one from the Materials Project"}, "ground_state": {"method": "r²SCAN", "program": "dft", "energy_above_hull_meV_per_atom": 4, "magnetic_order": "none"}, "run_times": {"this_property": ["r²SCAN single point with band energies, 2 runs (18 atoms, 36 k-points): 8 s (bands at 1 k-point) and 15 s (bands at 26 k-points) on 4 vCPUs (Intel Xeon).", "r²SCAN single point with band energies, 5 runs (18 atoms, 36 k-points): from 13 s (bands at 112 k-points) to 30 s (bands at 320 k-points) on 16 vCPUs, summing to 1.7 min.", "BoltzTraP2, band interpolation and Boltzmann transport (18 atoms, 4 bands, 471 irreducible k-points): 8 s on 4 vCPUs (AMD EPYC).", "Together these used 29 vCPU-minutes."]}}